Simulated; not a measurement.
{"formula": "CaScBi", "space_group": "P4/nmm", "property": "electric field gradients and quadrupole couplings", "method": {"name": "r²SCAN+rVV10", "program": "dft", "known_error": "In our tests on 74 crystals, none a known magnet or with a U, 83 quadrupole couplings lay typically 10% from the measured ones, but small ones can be far off, and in four salts with nearly degenerate d orbitals Fe's Mössbauer splittings were mostly 1.6 to 3 times too large."}, "notes": ["The gradients are for atoms at rest. Vzz is the tensor's principal value of largest size. A coupling is the size of eQVzz/h, for the isotope's tabulated quadrupole moment Q (Stone, IAEA, INDC(NDS)-0833, 2021, and for Bi arXiv:2503.19488). The gradients are calculated with harder PAW data than usual, which can change the gradients at elements other than Bi by about a tenth.", "Spin–orbit coupling is left out, which can move the gradients at and beside Bi. In our tests it moved some heavy elements' by next to nothing, and Bi's in Bi₂Se₃ by over half.", "The remaining notes are on the crystal's structure and ground state.", "r²SCAN+rVV10 can give a metal moments that are too large, or that the real one lacks, and can choose the wrong order."], "caution": "Some of these results are doubtful; see the notes after them.", "structure": {"origin_choice": 2, "cell": {"a": 4.511, "c": 8.365}, "sites": [["Ca", "2c", 0.25, 0.25, 0.3446], ["Sc", "2a", 0.75, 0.25, 0], ["Bi", "2c", 0.25, 0.25, 0.7404]], "relaxed_in": "r²SCAN+rVV10", "starting_structure": "a calculated one from the Alexandria database"}, "values": {"sites": {"Ca": {"Vzz_1e21_V_per_m2": -1.44, "asymmetry": 0.0, "isotope": "43Ca", "quadrupole_coupling_size_MHz": 1.42, "highest_NQR_line_MHz": 0.305}, "Sc": {"Vzz_1e21_V_per_m2": -1.75, "asymmetry": 0.42, "isotope": "45Sc", "quadrupole_coupling_size_MHz": 9.3, "highest_NQR_line_MHz": 1.96}, "Bi": {"Vzz_1e21_V_per_m2": 10.2, "asymmetry": 0.0, "Vzz_axis": "along c (towards a neighbouring Ca)", "isotope": "209Bi", "quadrupole_coupling_size_MHz": 104, "highest_NQR_line_MHz": 17.4}}}, "ground_state": {"method": "r²SCAN+rVV10", "program": "dft", "energy_above_hull_meV_per_atom": 38, "magnetic_order": "antiferromagnetic"}, "notes_on_the_results": {"notes": ["By Löwdin's projections, Bi's p orbital along the axis of Vzz holds 1.39 electrons, and the two across it 1.39 each on average. These counts move charge from anions to cations, so they compare only between sites with like neighbours, and to about 0.03 electron. In our tests an imbalance of under 0.2 electron followed the gradient poorly.", "At Ca and Sc, a coarser mesh of k-points may change the gradient by up to a quarter, or by 0.04 × 10²¹ V/m² where it is small.", "The gradients are those of the magnetic state, whose order, uneven filling of the orbitals or slight distortion can give a site a gradient or an asymmetry that the structure's symmetry forbids. Where it makes a site's atoms differ, the largest is given. Vzz runs from +7.6 to +10.2 at Bi and from −1.44 to −0.82 at Ca. An NQR line leaves out the hyperfine field of that order, which would split it.", "The remaining notes are on the crystal's structure and ground state.", "The crystal lies 38 meV per atom above another structure of this formula, one from Alexandria in space group I4/mmm.", "In its magnetic order, a distortion shifts atoms by up to 0.03 Å, which is averaged out in the structure that is given."]}, "run_times": {"this_property": ["r²SCAN+rVV10 single point with electric field gradients, 2 runs (24 atoms, spin-polarised, 800 eV cutoff): 9.5 min (128 k-points) and 11 min (288 k-points) on 16 vCPUs (Intel Xeon).", "r²SCAN+rVV10 single point (24 atoms, 128 k-points, spin-polarised): 2.0 min on 16 vCPUs (AMD EPYC).", "Together these used 6.0 vCPU-hours."]}}